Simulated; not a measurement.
{"formula": "Ta3V2W", "space_group": "Cmmm", "property": "Bader charges", "method": {"name": "r²SCAN, with Bader's analysis of the density", "program": "our DFT code", "known_error": "In our tests on over 100 crystals, our DFT code's and VASP's mean charges of an element differed by 0.01 e in the median, and by about 0.3 e at most, in perchlorates, where our DFT code's match a calculation with all the electrons."}, "notes": ["Sites are numbered by element in the order of the structure's list, and are given only where an element's atoms differ by 0.05 e or more.", "A Bader charge is not an oxidation state: in a salt it's usually smaller, and in an alloy it also counts how the atoms share the space.", "Our own script averages the atoms' charges, and gives any maximum of the density on a bond between two like atoms of a non-metal or metalloid to those atoms.", "Electrons between the atoms, as in an electride, count as an atom's unless the density has a maximum there.", "The values leave out spin–orbit coupling.", "The remaining notes are on the crystal's structure and ground state.", "A non-collinear magnetic order, of which none was calculated, may be lower.", "r²SCAN can give a metal moments that are too large, or that the real one lacks, and can choose the wrong order.", "r²SCAN's large moments on V made several metals' volumes over 5% too large in our tests."], "structure": {"cell": {"a": 4.515, "b": 13.612, "c": 6.388}, "sites": [["Ta", "4k", 0, 0, 0.2501], ["Ta", "8n", 0, 0.3325, 0.2493], ["V", "2b", 0.5, 0, 0], ["V", "2c", 0.5, 0, 0.5], ["V", "4i", 0, 0.1671, 0], ["W", "4j", 0, 0.1645, 0.5]], "relaxed_in": "r²SCAN", "starting_structure": "a calculated one from the Alexandria database"}, "values": {"mean_charges_e": {"Ta": 0.13, "V": 0.33, "W": -1.05}, "charges_of_unlike_sites_e": {"Ta1": 0.04, "Ta2": 0.18, "V1": 0.17, "V2": 0.47, "V3": 0.33}, "mean_basin_volumes_Å3": {"Ta": 17.6, "V": 12.7, "W": 20.0}}, "ground_state": {"method": "r²SCAN", "program": "our DFT code", "energy_above_hull_meV_per_atom": 88, "magnetic_order": "antiferromagnetic"}, "run_times": {"this_property": ["Our DFT code, r²SCAN single point with Bader charges (24 atoms, 216 k-points, spin-polarised): 3.8 min on 16 vCPUs (AMD EPYC)."]}}